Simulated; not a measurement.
{"formula": "Ti3CoPd2", "space_group": "P4/mmm", "property": "magnetic ground state among collinear orders", "method": {"name": "r²SCAN", "program": "dft", "known_error": "On metals of V to Ni other than oxides and halides in our tests, it told rightly whether a magnet has a net moment or is an antiferromagnet in 82 of 96, made strong magnets' net moments 14% too large on average, and gave moments to 13 of 22 that have no magnetic order. Its competing phases and elements may have used any of our builds. Put on one zero, their energies agreed within 0.13 meV per atom in nine of ten, but about one magnetic run in fifty ended in another state."}, "notes": ["The moments are spins alone, and a site's is that within a sphere whose radius is about 0.4 of its atom's shortest bond.", "A label such as Ti1 counts that element's sites, in the structure's order.", "The polarisation is averaged over about 0.1 eV.", "Moments that are too large can reverse the polarisation's sign, as they do in iron.", "r²SCAN puts the magnetic metals Cr, Fe and Co too low in energy beside many of their compounds, so one that has been made can seem unstable, most of all where that element is among its competing phases.", "In our tests r²SCAN made most magnetic metals' net moments too large, a few by over half. A weak moment can be several times too large, and even a large one may not be real."], "caution": "Some of these results are doubtful; see the notes after them.", "values": {"magnetic_order": "ferromagnetic", "kind_of_order_is_decided_in_this_method": false, "net_moment_μB_per_formula_unit": 1.97, "magnetisation_T": 0.26, "site_moments_μB": {"Ti1": 0.79, "Ti2": -0.15, "Co": 1.46}, "spin_polarisation_at_fermi_level_percent": 28, "list_of_orders": [{"order": "parallel spins", "energy_meV_per_magnetic_atom": 0}, {"order": "spins opposed in none of the Ti1–Ti1 pairs at 2.95 Å, none of the Co–Co pairs at 2.95 Å and half of the Co–Ti1 pairs at 5.54 Å", "energy_meV_per_magnetic_atom": 12.6}, {"order": "spins opposed in 1/4 of the Ti1–Ti1 pairs at 2.95 Å, 1/4 of the Co–Co pairs at 2.95 Å and 1/4 of the Co–Ti1 pairs at 5.54 Å", "energy_meV_per_magnetic_atom": 19.2}]}, "structure": {"cell": {"a": 2.949, "c": 10.263}, "sites": [["Ti", "1a", 0, 0, 0], ["Ti", "2g", 0, 0, 0.3533], ["Co", "1d", 0.5, 0.5, 0.5], ["Pd", "2h", 0.5, 0.5, 0.1857]], "relaxed_in": "r²SCAN", "starting_structure": "a calculated one from the Alexandria database"}, "ground_state": {"method": "r²SCAN", "program": "dft", "energy_above_hull_meV_per_atom": 29}, "notes_on_the_results": {"notes": ["By their coarse meshes of k-points, the list's energies can be several meV off.", "The magnetic order is undecided, since the lowest states are too close to rank with confidence. One of them has opposed spins and no net moment, and the values are for another.", "This is the lowest state found from nine collinear starts. The list's distances and energies, per magnetic atom, are from rougher runs with fewer k-points, on the structure relaxed from parallel spins. With the two compared states relaxed and with the full k-points, the best other state (spins opposed in 1/4 of the Ti1–Ti1 pairs at 2.95 Å, 1/4 of Co–Co at 2.95 Å and 1/4 of Co–Ti1 at 5.54 Å) lies 2.2 meV per magnetic atom higher. The list leaves out further states, from +21 up. The atoms that count as magnetic here are 1/3 of the Ti and all of the Co.", "The best other state, which lay at +19.2 meV per magnetic atom in the rougher runs, has relaxed into a structure that differs from the ground state's by a strain of up to 2.2% and shifts of up to 0.32 Å. A start with parallel spins that is relaxed from there reaches no clearly lower form."]}}